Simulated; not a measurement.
{"series": "The ions of IrClX2, in the gas", "what_changes": "the ligand X", "about": "These values are gathered from the members' own records, and the series may have further members that aren't given here. A pair of members is compared in the methods that have both. The methods disagree on it if two put it in opposite orders, each by more than any stated margin, and it's otherwise too close to tell if one is within that margin. Signs are counted likewise. A percentage is null where the mean size is within the margin. Agreement between methods doesn't show that they're right.", "quantities": [{"quantity": "the vertical ionisation energy, in eV", "methods_and_checks": ["Single points in PySCF, in a triple-zeta basis with diffuse functions (quadruple zeta for CCSD(T)), on ωB97X-D3(BJ) structures, with a shared spin–orbit shift and, unless the value is vertical, zero-point energy. A member may never have been made. The check that follows covers only the members that are marked as within it. On 24 measured vertical ionisation energies of transition metals' compounds (d⁰ and d¹⁰ halides and oxides, metallocenes and two carbonyls), ωB97M-V is off by a mean of 0.22 eV (2.3%), which passes the limit of 5% that was set beforehand, as do its trends."], "members": [{"member": "IrH2Cl (X = H)", "ωB97M-V": 9.2, "PBE0-D3(BJ)": 9.11, "r²SCAN-D4": 9.0, "B2GP-PLYP-D3(BJ)": 9.17, "CCSD(T)": 9.2}, {"member": "IrF2Cl (X = F)", "ωB97M-V": 10.62, "PBE0-D3(BJ)": 10.42, "r²SCAN-D4": 10.14, "B2GP-PLYP-D3(BJ)": 10.41, "CCSD(T)": 10.52}, {"member": "IrClBr2 (X = Br)", "ωB97M-V": 9.52, "PBE0-D3(BJ)": 9.25, "r²SCAN-D4": 9.02, "B2GP-PLYP-D3(BJ)": 9.16, "CCSD(T)": 9.35}], "agreement": {"margin": 0.05, "all methods": {"on_each_member's_sign": {"agree": 3, "disagree": 0}, "on_each_pair's_order": {"agree": 2, "disagree": 0, "too_close_to_tell": 1}}, "PBE0-D3(BJ) against ωB97M-V": {"on_each_member's_sign": {"agree": 3, "disagree": 0}, "on_each_pair's_order": {"agree": 3, "disagree": 0}, "mean_difference": -0.187, "mean_absolute_difference_as_percent_of_the_mean_size": 1.9, "mean_absolute_difference_in_changes_between_members_as_percent_of_their_mean_size": 12.7}, "r²SCAN-D4 against ωB97M-V": {"on_each_member's_sign": {"agree": 3, "disagree": 0}, "on_each_pair's_order": {"agree": 2, "disagree": 0, "too_close_to_tell": 1}, "mean_difference": -0.393, "mean_absolute_difference_as_percent_of_the_mean_size": 4.0, "mean_absolute_difference_in_changes_between_members_as_percent_of_their_mean_size": 21.1}, "B2GP-PLYP-D3(BJ) against ωB97M-V": {"on_each_member's_sign": {"agree": 3, "disagree": 0}, "on_each_pair's_order": {"agree": 2, "disagree": 0, "too_close_to_tell": 1}, "mean_difference": -0.2, "mean_absolute_difference_as_percent_of_the_mean_size": 2.0, "mean_absolute_difference_in_changes_between_members_as_percent_of_their_mean_size": 23.2}, "CCSD(T) against ωB97M-V": {"on_each_member's_sign": {"agree": 3, "disagree": 0}, "on_each_pair's_order": {"agree": 3, "disagree": 0}, "mean_difference": -0.09, "mean_absolute_difference_as_percent_of_the_mean_size": 0.9, "mean_absolute_difference_in_changes_between_members_as_percent_of_their_mean_size": 12.0}}}, {"quantity": "the adiabatic ionisation energy, in eV", "methods_and_checks": ["Single points in PySCF, in a triple-zeta basis with diffuse functions (quadruple zeta for CCSD(T)), on ωB97X-D3(BJ) structures, with a shared spin–orbit shift and, unless the value is vertical, zero-point energy. A member may never have been made. Each ion has the lowest form that any start reached. Other isomers weren't searched for, and may lie lower. The check that follows covers only the members that are marked as within it. On 23 measured adiabatic ionisation energies of transition metals' compounds (small oxides, carbonyls, Cp compounds and three monofluorides), ωB97M-V is off by a mean of 0.22 eV (2.9%), which passes the limit of 5% that was set beforehand, as do its trends."], "members": [{"member": "IrH2Cl (X = H)", "ωB97M-V": 9.11, "PBE0-D3(BJ)": 9.01, "r²SCAN-D4": 8.96, "B2GP-PLYP-D3(BJ)": 9.06, "CCSD(T)": 9.11}, {"member": "IrF2Cl (X = F)", "note": "The doublet of IrF2Cl⁺ lies too close to its quartet to be sure of its spin.", "ωB97M-V": 10.5, "PBE0-D3(BJ)": 10.3, "r²SCAN-D4": 10.06, "B2GP-PLYP-D3(BJ)": 10.32, "CCSD(T)": 10.45}, {"member": "IrClBr2 (X = Br)", "note": "The methods disagree on the spin of IrClBr2⁺: the doublet is lower in B2GP-PLYP-D3(BJ), by up to 0.04 eV. The relaxed IrClBr2⁺ is taken as the quartet in every method.", "ωB97M-V": 9.43, "PBE0-D3(BJ)": 9.16, "r²SCAN-D4": 8.96, "B2GP-PLYP-D3(BJ)": 9.08, "CCSD(T)": 9.3}], "agreement": {"margin": 0.05, "all methods": {"on_each_member's_sign": {"agree": 3, "disagree": 0}, "on_each_pair's_order": {"agree": 2, "disagree": 0, "too_close_to_tell": 1}}, "PBE0-D3(BJ) against ωB97M-V": {"on_each_member's_sign": {"agree": 3, "disagree": 0}, "on_each_pair's_order": {"agree": 3, "disagree": 0}, "mean_difference": -0.19, "mean_absolute_difference_as_percent_of_the_mean_size": 2.0, "mean_absolute_difference_in_changes_between_members_as_percent_of_their_mean_size": 12.2}, "r²SCAN-D4 against ωB97M-V": {"on_each_member's_sign": {"agree": 3, "disagree": 0}, "on_each_pair's_order": {"agree": 2, "disagree": 0, "too_close_to_tell": 1}, "mean_difference": -0.353, "mean_absolute_difference_as_percent_of_the_mean_size": 3.7, "mean_absolute_difference_in_changes_between_members_as_percent_of_their_mean_size": 23.0}, "B2GP-PLYP-D3(BJ) against ωB97M-V": {"on_each_member's_sign": {"agree": 3, "disagree": 0}, "on_each_pair's_order": {"agree": 2, "disagree": 0, "too_close_to_tell": 1}, "mean_difference": -0.193, "mean_absolute_difference_as_percent_of_the_mean_size": 2.0, "mean_absolute_difference_in_changes_between_members_as_percent_of_their_mean_size": 21.6}, "CCSD(T) against ωB97M-V": {"on_each_member's_sign": {"agree": 3, "disagree": 0}, "on_each_pair's_order": {"agree": 3, "disagree": 0}, "mean_difference": -0.06, "mean_absolute_difference_as_percent_of_the_mean_size": 0.6, "mean_absolute_difference_in_changes_between_members_as_percent_of_their_mean_size": 9.4}}}, {"quantity": "the adiabatic electron affinity, in eV", "methods_and_checks": ["Single points in PySCF, in a triple-zeta basis with diffuse functions (quadruple zeta for CCSD(T)), on ωB97X-D3(BJ) structures, with a shared spin–orbit shift and, unless the value is vertical, zero-point energy. A member may never have been made. Each ion has the lowest form that any start reached. Other isomers weren't searched for, and may lie lower. The check that follows covers only the members that are marked as within it. On 36 measured adiabatic electron affinities of transition metals' compounds (mostly oxides and carbonyls, with only two halides), ωB97M-V is off by a mean of 0.20 eV (9.8%), which passes the limit of 12% that was set beforehand, as do its trends."], "members": [{"member": "IrH2Cl (X = H)", "ωB97M-V": 2.56, "PBE0-D3(BJ)": 2.46, "r²SCAN-D4": 2.45, "B2GP-PLYP-D3(BJ)": 2.53, "CCSD(T)": 2.54}, {"member": "IrF2Cl (X = F)", "note": "The methods disagree on the spin of IrF2Cl⁻: the quartet is lower in r²SCAN-D4, by up to 0.10 eV. The relaxed IrF2Cl⁻ is taken as the doublet in every method.", "ωB97M-V": 3.2, "PBE0-D3(BJ)": 2.98, "r²SCAN-D4": 2.83, "B2GP-PLYP-D3(BJ)": 3.11, "CCSD(T)": 3.16}, {"member": "IrClBr2 (X = Br)", "note": "The quartet of IrClBr2⁻ lies too close to its doublet to be sure of its spin.", "ωB97M-V": 3.55, "PBE0-D3(BJ)": 3.26, "r²SCAN-D4": 3.08, "B2GP-PLYP-D3(BJ)": 3.32, "CCSD(T)": 3.44}], "agreement": {"margin": 0.05, "all methods": {"on_each_member's_sign": {"agree": 3, "disagree": 0}, "on_each_pair's_order": {"agree": 3, "disagree": 0}}, "PBE0-D3(BJ) against ωB97M-V": {"on_each_member's_sign": {"agree": 3, "disagree": 0}, "on_each_pair's_order": {"agree": 3, "disagree": 0}, "mean_difference": -0.203, "mean_absolute_difference_as_percent_of_the_mean_size": 6.6, "mean_absolute_difference_in_changes_between_members_as_percent_of_their_mean_size": 19.2}, "r²SCAN-D4 against ωB97M-V": {"on_each_member's_sign": {"agree": 3, "disagree": 0}, "on_each_pair's_order": {"agree": 3, "disagree": 0}, "mean_difference": -0.317, "mean_absolute_difference_as_percent_of_the_mean_size": 10.2, "mean_absolute_difference_in_changes_between_members_as_percent_of_their_mean_size": 36.4}, "B2GP-PLYP-D3(BJ) against ωB97M-V": {"on_each_member's_sign": {"agree": 3, "disagree": 0}, "on_each_pair's_order": {"agree": 3, "disagree": 0}, "mean_difference": -0.117, "mean_absolute_difference_as_percent_of_the_mean_size": 3.8, "mean_absolute_difference_in_changes_between_members_as_percent_of_their_mean_size": 20.2}, "CCSD(T) against ωB97M-V": {"on_each_member's_sign": {"agree": 3, "disagree": 0}, "on_each_pair's_order": {"agree": 3, "disagree": 0}, "mean_difference": -0.0567, "mean_absolute_difference_as_percent_of_the_mean_size": 1.8, "mean_absolute_difference_in_changes_between_members_as_percent_of_their_mean_size": 9.1}}}, {"quantity": "the peak of the total cross section for ionisation by electrons, in Å²", "methods_and_checks": ["The binary-encounter-Bethe (BEB) model, on PySCF's Hartree–Fock orbitals with its threshold moved to DFT's ionisation energy, or on G₀W₀'s levels from ωB97X-D3(BJ). Both have core potentials beyond Ne. On 1 measured peak cross section of a transition metal's compound, BEB on Hartree–Fock's levels is off by 0.30 Å² (2.0%), but that is too few to judge."], "members": [{"member": "IrH2Cl (X = H)", "BEB on Hartree–Fock's levels": 10.4, "BEB on G₀W₀'s levels": 11.6}, {"member": "IrF2Cl (X = F)", "BEB on Hartree–Fock's levels": 9.16, "BEB on G₀W₀'s levels": 11.3}, {"member": "IrClBr2 (X = Br)", "BEB on Hartree–Fock's levels": 15.0, "BEB on G₀W₀'s levels": 18.1}], "agreement": {"BEB on G₀W₀'s levels against BEB on Hartree–Fock's levels": {"on_each_member's_sign": {"agree": 3, "disagree": 0}, "on_each_pair's_order": {"agree": 3, "disagree": 0}, "mean_difference": 2.15, "mean_absolute_difference_as_percent_of_the_mean_size": 18.6, "mean_absolute_difference_in_changes_between_members_as_percent_of_their_mean_size": 32.5}}}, {"quantity": "the mean static electronic polarisability, in Å³", "methods_and_checks": ["ωB97M-V without its VV10 term, in PySCF, with all electrons in x2c-TZVPPall and diffuse functions. The polarisability is the electronic part alone, from the dipole in small static fields. The check that follows covers only the members that are marked as within it. On 16 measured polarisabilities (of hydrides, halides, three metallocenes and OsO4), ωB97M-V is off by a mean of 0.31 Å³ (3.6%), which passes the limit of 6% that was set beforehand, as do its trends."], "members": [{"member": "IrH2Cl (X = H)", "ωB97M-V": 8.02}, {"member": "IrF2Cl (X = F)", "ωB97M-V": 7.75}, {"member": "IrClBr2 (X = Br)", "ωB97M-V": 15.4}]}]}